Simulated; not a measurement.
{"material": "amorphous Ca₀.₉Hf₀.₁O₁.₁ on monolayer WS₂", "family": "amorphous insulators on monolayer channels", "design": {"channel": "WS2", "host": "Ca", "guest": "Hf", "share": 0.1, "nitrogen": 0}, "what": "one cell of amorphous Ca₀.₉Hf₀.₁O₁.₁", "formula": "Ca47Hf5O57", "method": "Quenched from the melt with the learned potential PET-MAD, which also gave the vibrations, and relaxed with its cell in r²SCAN (our DFT code). The gap with vibrations is from one snapshot, so its difference from the gap at rest is noisy. A gap is at Γ. It passes over one filled level for every 20 anions, and up to as many empty ones that are spread over fewer than ten atoms. The optical permittivity is from r²SCAN in VASP.", "check_against_measurements": {"summary": "This method failed its check, against 20 barriers for holes by photoemission on MoS₂ and WS₂ of one or more layers. A change of insulator was 1.31 eV off (root mean square), where 0.5 was allowed and predicting no change gives 1.28. The values were 1.0 eV off, and the worst, one each of TiO₂ and ZnO, 2.5 eV. Three changes of channel on silica were 0.95 eV off, against 0.57. Six conduction edges by internal photoemission were from 0.4 eV too low to 1.4 eV too high. These figures are from before hydrogen was tethered to the anions in the melt. The channel's gap, which the barrier for electrons subtracts, is unchecked, as are the density, the permittivity and the bonds.", "properties": {}}, "caveats": ["By our own rule, a cell is partly crystallised if its cations' strongest Bragg peak is over half a perfect crystal's. Glassy ones have 0.15 to 0.4 of it, and some lie between.", "The hybrid's gaps of these glasses can miss those of real films by about 2 eV either way. Silica's is 9.9 eV against a measured 8.9 (Afanas'ev and Stesmans, 2000)."], "quench_ps": 13.8, "partly_crystallised": false, "gap_ev": {"r2scan": 3.006, "hse06": 3.971, "dielectric_dependent_pbe0": 5.17, "dielectric_dependent_pbe0_with_vibrations": 4.9}, "cations": {"Ca": {"anions_around": 5.043, "median_bond_angstrom": 2.331}, "Hf": {"anions_around": 5.4, "median_bond_angstrom": 2.074}}, "largest_force_left_ev_angstrom": 0.114, "structure_from_learned_potential": {"lattice_angstrom": [[12.291, 0.0, 0.0], [0.0, 12.291, 0.0], [0.0, 0.0, 12.291]], "sites_fractional": [["Ca", 0.6568, 0.335, 0.7324], ["O", 0.3645, 0.6348, 0.5334], ["O", 0.8157, 0.2409, 0.0994], ["Ca", 0.8173, 0.937, 0.775], ["O", 0.2242, 0.9139, 0.121], ["O", 0.2218, 0.3864, 0.3749], ["O", 0.7839, 0.7626, 0.7283], ["O", 0.4608, 0.2908, 0.358], ["Ca", 0.2657, 0.1033, 0.0868], ["O", 0.1933, 0.7569, 0.3772], ["Ca", 0.1328, 0.2186, 0.3511], ["O", 0.0856, 0.3592, 0.7695], ["O", 0.7478, 0.5606, 0.9265], ["O", 0.8927, 0.0337, 0.9139], ["O", 0.8065, 0.9985, 0.5992], ["Ca", 0.6032, 0.7889, 0.7193], ["Ca", 0.601, 0.9589, 0.1143], ["O", 0.0197, 0.3138, 0.2506], ["Ca", 0.9915, 0.7438, 0.3634], ["Ca", 0.731, 0.1088, 0.4606], ["O", 0.2699, 0.3956, 0.6532], ["Ca", 0.034, 0.4392, 0.3945], ["Ca", 0.2773, 0.9957, 0.6426], ["Ca", 0.4017, 0.1233, 0.4174], ["Ca", 0.2223, 0.571, 0.4063], ["Hf", 0.7594, 0.5532, 0.3806], ["O", 0.7033, 0.2323, 0.3398], ["O", 0.9708, 0.8297, 0.5253], ["Ca", 0.5035, 0.7416, 0.015], ["Ca", 0.8737, 0.3145, 0.5755], ["Ca", 0.5732, 0.5169, 0.9104], ["O", 0.9781, 0.8176, 0.2005], ["O", 0.5494, 0.1828, 0.7966], ["Ca", 0.2226, 0.3016, 0.9227], ["Ca", 0.309, 0.5492, 0.9908], ["O", 0.5042, 0.6548, 0.7979], ["Ca", 0.0677, 0.0476, 0.8567], ["O", 0.916, 0.7573, 0.9852], ["O", 0.3113, 0.1801, 0.5743], ["O", 0.5604, 0.0786, 0.5051], ["Ca", 0.5727, 0.1936, 0.2236], ["Ca", 0.4104, 0.5153, 0.7015], ["O", 0.1046, 0.5505, 0.5487], ["O", 0.507, 0.3822, 0.6175], ["Ca", 0.1436, 0.2321, 0.6329], ["Ca", 0.7845, 0.4225, 0.0408], ["Ca", 0.5343, 0.9209, 0.4249], ["Ca", 0.0789, 0.7303, 0.6208], ["O", 0.3404, 0.9339, 0.8199], ["Ca", 0.9386, 0.4455, 0.8464], ["O", 0.498, 0.3271, 0.1169], ["O", 0.2778, 0.1494, 0.2594], ["Ca", 0.0674, 0.6928, 0.913], ["Ca", 0.8256, 0.5896, 0.6827], ["Ca", 0.7506, 0.1592, 0.9588], ["O", 0.8544, 0.43, 0.4284], ["Ca", 0.3329, 0.3267, 0.2223], ["O", 0.4354, 0.7745, 0.3566], ["O", 0.1269, 0.1568, 0.9869], ["Hf", 0.3146, 0.7889, 0.4721], ["Hf", 0.2789, 0.8798, 0.967], ["O", 0.8119, 0.7011, 0.3417], ["O", 0.6567, 0.3353, 0.9262], ["O", 0.2466, 0.5839, 0.7866], ["O", 0.2411, 0.8145, 0.6215], ["O", 0.9658, 0.4106, 0.0162], ["O", 0.1521, 0.6243, 0.0537], ["O", 0.3452, 0.9493, 0.461], ["O", 0.718, 0.2332, 0.5927], ["O", 0.7565, 0.4968, 0.2124], ["Hf", 0.146, 0.4947, 0.6984], ["Ca", 0.0877, 0.4772, 0.1372], ["O", 0.326, 0.7335, 0.9492], ["Ca", 0.3641, 0.9199, 0.2419], ["Ca", 0.8339, 0.3209, 0.2649], ["Ca", 0.7843, 0.8002, 0.5337], ["O", 0.6724, 0.7964, 0.0708], ["O", 0.6368, 0.9462, 0.8065], ["Ca", 0.7606, 0.7347, 0.9157], ["Ca", 0.3546, 0.3559, 0.4956], ["O", 0.73, 0.614, 0.5317], ["O", 0.6005, 0.5122, 0.3747], ["O", 0.8216, 0.4135, 0.7144], ["O", 0.0133, 0.5948, 0.7553], ["O", 0.1209, 0.877, 0.9156], ["O", 0.5858, 0.1244, 0.0295], ["O", 0.4848, 0.5726, 0.0615], ["Ca", 0.9946, 0.2456, 0.0793], ["Ca", 0.984, 0.0154, 0.5565], ["O", 0.4332, 0.9177, 0.0442], ["O", 0.5196, 0.0159, 0.2651], ["Ca", 0.3377, 0.7431, 0.763], ["O", 0.2398, 0.3912, 0.0734], ["Ca", 0.4887, 0.0278, 0.8895], ["O", 0.0728, 0.583, 0.2945], ["Ca", 0.5396, 0.6544, 0.4721], ["Ca", 0.9799, 0.9099, 0.0446], ["Ca", 0.4066, 0.2621, 0.7181], ["Ca", 0.8263, 0.715, 0.1536], ["O", 0.5982, 0.8112, 0.5458], ["O", 0.1079, 0.0587, 0.682], ["O", 0.4306, 0.39, 0.8661], ["O", 0.0171, 0.209, 0.5022], ["Ca", 0.566, 0.4841, 0.1967], ["Ca", 0.6072, 0.3339, 0.4622], ["O", 0.3663, 0.1781, 0.945], ["Ca", 0.143, 0.7436, 0.1854], ["Ca", 0.6329, 0.0775, 0.6679], ["Hf", 0.5071, 0.2682, 0.9644]]}, "structure_after_r2scan": {"lattice_angstrom": [[12.193, 0.48, -0.077], [0.48, 12.086, -0.057], [-0.077, -0.057, 12.061]], "sites_fractional": [["Ca", 0.6535, 0.3288, 0.7285], ["O", 0.3636, 0.6051, 0.5004], ["O", 0.7803, 0.258, 0.1115], ["Ca", 0.846, 0.9145, 0.8341], ["O", 0.1813, 0.8932, 0.1088], ["O", 0.2224, 0.3743, 0.3741], ["O", 0.7872, 0.7718, 0.7321], ["O", 0.4756, 0.2797, 0.3617], ["Ca", 0.2908, 0.1263, 0.0664], ["O", 0.2145, 0.7529, 0.3544], ["Ca", 0.1383, 0.2083, 0.3409], ["O", 0.0866, 0.3514, 0.7579], ["O", 0.745, 0.5699, 0.9], ["O", 0.8989, 0.0607, 0.9676], ["O", 0.8813, 0.0438, 0.7121], ["Ca", 0.6083, 0.8147, 0.6807], ["Ca", 0.5621, 0.971, 0.1357], ["O", 0.0207, 0.3045, 0.2379], ["Ca", 0.9968, 0.7472, 0.3685], ["Ca", 0.7126, 0.0817, 0.4331], ["O", 0.2662, 0.3941, 0.6553], ["Ca", 0.0373, 0.4382, 0.3973], ["Ca", 0.2951, 0.9936, 0.6303], ["Ca", 0.4187, 0.1052, 0.4018], ["Ca", 0.2202, 0.5707, 0.3984], ["Hf", 0.7553, 0.5729, 0.3867], ["O", 0.7345, 0.2398, 0.3553], ["O", 0.9872, 0.8469, 0.5284], ["Ca", 0.4647, 0.7539, 0.1057], ["Ca", 0.857, 0.2939, 0.5473], ["Ca", 0.5658, 0.5396, 0.9008], ["O", 0.9704, 0.8178, 0.2071], ["O", 0.5707, 0.1832, 0.8068], ["Ca", 0.1939, 0.2999, 0.9134], ["Ca", 0.3099, 0.5407, 0.9949], ["O", 0.5154, 0.6496, 0.7469], ["Ca", 0.044, 0.0607, 0.8367], ["O", 0.8848, 0.7888, 0.9787], ["O", 0.344, 0.175, 0.5719], ["O", 0.6809, 0.9369, 0.5437], ["Ca", 0.6142, 0.2107, 0.2148], ["Ca", 0.3867, 0.5153, 0.7045], ["O", 0.0954, 0.5641, 0.5412], ["O", 0.5106, 0.399, 0.6163], ["Ca", 0.159, 0.236, 0.6201], ["Ca", 0.7789, 0.4368, 0.0337], ["Ca", 0.5944, 0.849, 0.385], ["Ca", 0.1124, 0.7488, 0.6254], ["O", 0.3437, 0.9326, 0.8176], ["Ca", 0.9299, 0.4136, 0.8289], ["O", 0.4965, 0.3384, 0.1227], ["O", 0.2935, 0.1332, 0.2529], ["Ca", 0.0388, 0.6897, 0.9043], ["Ca", 0.8014, 0.5879, 0.7141], ["Ca", 0.7343, 0.1605, 0.9642], ["O", 0.8573, 0.4446, 0.4272], ["Ca", 0.341, 0.3202, 0.2287], ["O", 0.4374, 0.8017, 0.2902], ["O", 0.1311, 0.1447, 0.9785], ["Hf", 0.3511, 0.7814, 0.4569], ["Hf", 0.2582, 0.8859, 0.9593], ["O", 0.7962, 0.73, 0.3551], ["O", 0.6463, 0.3524, 0.9269], ["O", 0.2198, 0.6133, 0.758], ["O", 0.2709, 0.8107, 0.6046], ["O", 0.959, 0.383, 0.0042], ["O", 0.1349, 0.6046, 0.036], ["O", 0.329, 0.9523, 0.4409], ["O", 0.698, 0.207, 0.5795], ["O", 0.7559, 0.5244, 0.2113], ["Hf", 0.1283, 0.5005, 0.6908], ["Ca", 0.0792, 0.4559, 0.1285], ["O", 0.3267, 0.7375, 0.9571], ["Ca", 0.2913, 0.9302, 0.2545], ["Ca", 0.8408, 0.3383, 0.2645], ["Ca", 0.8158, 0.8001, 0.551], ["O", 0.6424, 0.8035, 0.0963], ["O", 0.6458, 0.9347, 0.8295], ["Ca", 0.7147, 0.7557, 0.9229], ["Ca", 0.3619, 0.3557, 0.4966], ["O", 0.7254, 0.6335, 0.5437], ["O", 0.6061, 0.5171, 0.3861], ["O", 0.8103, 0.3966, 0.6933], ["O", 0.9911, 0.5739, 0.7636], ["O", 0.1043, 0.8738, 0.8858], ["O", 0.5696, 0.1301, 0.0402], ["O", 0.483, 0.579, 0.0659], ["Ca", 0.9725, 0.212, 0.0709], ["Ca", 0.9964, 0.0306, 0.5721], ["O", 0.3896, 0.9538, 0.0547], ["O", 0.5847, 0.032, 0.309], ["Ca", 0.3517, 0.7514, 0.7641], ["O", 0.2455, 0.3739, 0.0731], ["Ca", 0.488, 0.0302, 0.8881], ["O", 0.0645, 0.5785, 0.2853], ["Ca", 0.5436, 0.5958, 0.549], ["Ca", 0.9931, 0.9171, 0.0578], ["Ca", 0.4107, 0.2581, 0.725], ["Ca", 0.8168, 0.7349, 0.1608], ["O", 0.5049, 0.7812, 0.5248], ["O", 0.1338, 0.0691, 0.6772], ["O", 0.4245, 0.4186, 0.8691], ["O", 0.0255, 0.2134, 0.4925], ["Ca", 0.5666, 0.493, 0.2035], ["Ca", 0.6132, 0.3382, 0.4613], ["O", 0.3681, 0.2009, 0.9098], ["Ca", 0.1355, 0.7222, 0.1771], ["Ca", 0.6925, 0.0635, 0.6908], ["Hf", 0.5017, 0.2876, 0.9637]]}, "run_times": ["r²SCAN and HSE06 on the channel in our DFT code, 2 runs (3 to 12 atoms): 22 to 28 s each on 16 vCPUs (AMD EPYC, Intel Xeon).", "melt, quench and vibrations of the glass with PET-MAD, 6 runs (109 atoms): 2,020 to 2,781 s each on 4 vCPUs (AMD EPYC).", "r²SCAN relaxation of the glass in our DFT code, 6 runs (109 atoms): 121 to 894 s each on 16 vCPUs (AMD EPYC).", "levels of the glass in our DFT code, once with HSE06 and twice with dielectric-dependent PBE0, 6 runs (109 atoms): 330 to 530 s each on 16 vCPUs (AMD EPYC).", "melt and quench of the film with PET-MAD, 16 runs (134 atoms): 1,452 to 2,256 s each on 4 vCPUs (AMD EPYC, Intel Xeon).", "relaxation of the sheet on the film with PET-MAD and D3, 16 runs (170 atoms): 357 to 1,421 s each on 4 vCPUs (AMD EPYC, Intel Xeon).", "r²SCAN+rVV10 relaxation of the stack in our DFT code, 16 runs (170 atoms): 91 to 228 s each on 16 vCPUs (AMD EPYC, Intel Xeon)."]}